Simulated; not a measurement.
{"formula": "Na2AuAs", "space_group": "Cmcm", "property": "Mössbauer parameters", "of": {"nucleus": "197Au"}, "method": {"name": "r²SCAN", "program": "dft", "known_error": "Those of linear gold(I) were 11 to 38% too small, and those of square-planar gold(III) up to 1.9 mm/s off, most of all where the measured one is near zero."}, "notes": ["Spin–orbit coupling is left out, which can move the gradients at and beside Au. In our tests it moved some heavy elements' by next to nothing, and Bi's in Bi₂Se₃ by over half.", "The line was fitted to shifts from −1.47 to +2.45 mm/s, so one outside that range may be further off.", "The remaining notes are on the crystal's structure and ground state.", "With spin–orbit coupling a gap in r²SCAN is usually too narrow, so it needn't be nearer the real one than the gap without."], "structure": {"cell": {"a": 8.792, "b": 7.092, "c": 5.755}, "sites": [["Na", "8g", 0.1792, 0.3464, 0.25], ["Au", "4a", 0, 0, 0], ["As", "4c", 0, 0.71, 0.25]], "relaxed_in": "r²SCAN", "starting_structure": "a calculated one from the Materials Project"}, "values": {"sites": {"Au": {"isomer_shift_mm_per_s": null, "quadrupole_splitting_mm_per_s": -5.04, "Vzz_1e21_V_per_m2": -45.5, "asymmetry": 0.51, "Vzz_axis": "towards a neighbouring As"}}}, "ground_state": {"method": "r²SCAN", "program": "dft", "energy_above_hull_meV_per_atom": 0, "magnetic_order": "none"}, "notes_on_the_results": {"notes": ["The parameters are for atoms at rest. Velocities are for the γ ray of 77.3 keV. The splitting has the sign of eQVzz, for the ground level's tabulated quadrupole moment Q of +547 mb (Stone, IAEA, INDC(NDS)-0833, 2021).", "At Au the isomer shift comes out as +3.00 mm/s.", "By Löwdin's projections in the DFT code, Au's d orbitals hold 9.73 electrons, and dxy + dx²−y² − (dxz + dyz)/2 − dz² is +0.17, with z along the axis of Vzz. These counts move charge from anions to cations, so they compare only between sites with like neighbours, and to about 0.03 electron. A positive imbalance makes Vzz more positive, but uneven p orbitals, which aren't counted, often outweigh it.", "The isomer shift is against a source in Pt, from the density at the nucleus by a straight line that is fitted to the measured shifts of 12 sites. It misses those by nearly a fifth of their range, so the shift isn't given as a value.", "The remaining notes are on the crystal's structure and ground state.", "At its size, the gap in r²SCAN is typically 20 to 40% too narrow, by our tests, and can be under half the real one."]}, "run_times": {"this_property": ["r²SCAN single point with electric field gradients (8 atoms, 240 k-points): 10 s on 4 vCPUs (Intel Xeon).", "r²SCAN single point (8 atoms, 240 k-points): 18 s on 4 vCPUs (AMD EPYC).", "Together these used 1.9 vCPU-minutes."]}}